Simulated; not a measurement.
{"formula": "K2ZrSi3O9", "space_group": "P6_3/m", "property": "electric field gradients and quadrupole couplings", "method": {"name": "r²SCAN", "program": "dft", "known_error": "In our tests on 74 crystals, 83 quadrupole couplings of various elements lay typically 10% from the measured ones, and within 25% four times in five, though small ones can be far off."}, "notes": ["The gradients are for atoms at rest. Vzz is the tensor's principal value of largest size. A coupling is the size of eQVzz/h, for the isotope's tabulated quadrupole moment Q (Stone, IAEA, INDC(NDS)-0833, 2021). A site's number counts its element's sites in the structure's order.", "The remaining notes are on the crystal's structure and ground state.", "The gap in r²SCAN is typically 20 to 30% too narrow, by our tests."], "caution": "Some of these results are doubtful; see the notes after them.", "values": {"sites": {"K": {"Vzz_1e21_V_per_m2": 2.8, "asymmetry": 0.0, "Vzz_axis": "along c", "isotope": "39K", "quadrupole_coupling_size_MHz": 4.08, "highest_NQR_line_MHz": 2.04}, "Zr": {"Vzz_1e21_V_per_m2": -1.46, "asymmetry": 0.0, "isotope": "91Zr", "quadrupole_coupling_size_MHz": 6.21, "highest_NQR_line_MHz": 1.86}, "Si": {"Vzz_1e21_V_per_m2": 3.18, "asymmetry": 0.95}, "O1": {"Vzz_1e21_V_per_m2": 7.59, "asymmetry": 0.38, "isotope": "17O", "quadrupole_coupling_size_MHz": 4.7, "highest_NQR_line_MHz": 1.37}, "O2": {"Vzz_1e21_V_per_m2": 4.75, "asymmetry": 0.1, "isotope": "17O", "quadrupole_coupling_size_MHz": 2.94, "highest_NQR_line_MHz": 0.88}}}, "structure": {"cell": {"a": 6.927, "c": 10.242}, "sites": [["K", "4f", "1/3", "2/3", 0.0547], ["Zr", "2b", 0, 0, 0], ["Si", "6h", 0.3859, 0.1241, 0.25], ["O", "6h", 0.4841, 0.3949, 0.25], ["O", "12i", 0.0161, 0.7611, 0.6167]], "relaxed_in": "r²SCAN", "starting_structure": "a measured one from the Crystallography Open Database"}, "ground_state": {"method": "r²SCAN", "program": "dft", "energy_above_hull_meV_per_atom": 0, "magnetic_order": "none"}, "notes_on_the_results": {"notes": ["Where the asymmetry is near 1, Vzz's sign and axis say little."]}, "run_times": {"this_property": ["r²SCAN single point with electric field gradients (30 atoms, 144 k-points): 7 s on 16 vCPUs (AMD EPYC)."]}}